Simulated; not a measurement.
{"formula": "PtS", "space_group": "P4_2/mmc", "property": "relaxed structure and ground state", "method": {"name": "BLYP", "program": "dft", "in_general": "The crystal is relaxed with density functional theory in a plane-wave PAW code, using BLYP, a GGA functional, with spin. DFT starts from a learned potential's guess (PET-MAD or PET-OMat) where that lies near the starting structure, and from the starting structure too where the guess goes far. A few collinear magnetic orders are tried wherever a moment survives, and the relaxation keeps the starting symmetry unless such an order lowers it. All this is at 0 K, for perfectly ordered crystals, without zero-point energy, spin–orbit coupling, a Hubbard U or long-range dispersion forces."}, "values": {"volume_Å3_per_atom": 20.19, "density_g_per_cm3": 9.34, "formation_energy_eV_per_atom": -0.466, "band_gap_eV": 0.21, "least_direct_gap_eV": 0.21, "magnetic_order": "none"}, "structure": {"cell": {"a": 3.607, "c": 6.209}, "sites": [["Pt", "2c", 0, 0.5, 0], ["S", "2e", 0, 0, 0.25]], "relaxed_in": "BLYP", "starting_structure": "a measured one from the Crystallography Open Database", "before_relaxation": {"space_group": "P4_2/mmc", "cell": {"a": 3.47, "c": 6.1}, "sites": [["Pt", "2c", 0, 0.5, 0], ["S", "2e", 0, 0, 0.25]]}}, "measured": ["Measured at an unlisted temperature: a = 3.470 Å and c = 6.100 Å (Bannister, Mineralogical Magazine and Journal of the Mineralogical Society, 1932; COD 1011334). Cells that old were often given in kX units, and so may be 0.2% too short. The relaxed volume is 10.0% larger."], "notes_on_the_results": {"notes": ["Relaxed PtS: space group P4_2/mmc, 4 atoms in the primitive cell, 20.19 Å³ per atom, 9.34 g/cm³", "Neighbours: Pt has 4 S at 2.38 Å [PtS₄ square, angles 81 to 99°]. S has 4 Pt at 2.38 Å. The shortest Pt–Pt distance is 3.61 Å.", "Formation energy: −0.466 eV per atom, from fcc Pt (space group Fm-3m) and orthorhombic S₈ (space group Fddd).", "Magnetism: no moments survive from a start with parallel spins.", "Band gap (BLYP): 0.21 eV, direct, at M."]}, "run_times": {"this_calculation": ["BLYP single point, 5 runs (4 atoms): from 1 s (150 k-points, spin-polarised, light settings) to 2 s (486 k-points) on 4 vCPUs (AMD EPYC), summing to 8 s.", "BLYP relaxation (4 atoms, 294 k-points, 5 steps): 13 s on 4 vCPUs (AMD EPYC).", "BLYP single point with band energies, 2 runs (4 atoms, 294 k-points): 2 s (bands at 3 k-points) and 4 s (bands at 162 k-points) on 4 vCPUs (AMD EPYC).", "Together these used 1.8 vCPU-minutes."]}}